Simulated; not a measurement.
{"formula": "ScTa2Fe3", "space_group": "P4/mmm", "property": "electric field gradients and quadrupole couplings", "method": {"name": "r²SCAN", "program": "dft", "known_error": "In our tests on 74 crystals, none a known magnet or with a U, 83 quadrupole couplings lay typically 10% from the measured ones, but small ones can be far off, and in four salts with nearly degenerate d orbitals Fe's Mössbauer splittings were mostly 1.6 to 3 times too large."}, "notes": ["The gradients are for atoms at rest. Vzz is the tensor's principal value of largest size. A coupling is the size of eQVzz/h, for the isotope's tabulated quadrupole moment Q (Stone, IAEA, INDC(NDS)-0833, 2021). A site's number counts its element's sites in the structure's order.", "Spin–orbit coupling is left out, which can move the gradients at and beside Ta. In our tests it moved some heavy elements' by next to nothing, and Bi's in Bi₂Se₃ by over half.", "The gradients are those of the magnetic state, whose order, uneven filling of the orbitals or slight distortion can give a site a gradient or an asymmetry that the structure's symmetry forbids. Where it makes a site's atoms differ, the largest is given. An NQR line leaves out the hyperfine field of that order, which would split it.", "The remaining notes are on the crystal's structure and ground state.", "r²SCAN puts the magnetic metals Cr, Fe and Co too low in energy beside many of their compounds, so one that has been made can seem unstable, most of all where that element is among its competing phases.", "r²SCAN can give a metal moments that are too large, or that the real one lacks, and can choose the wrong order."], "caution": "Some of these results are doubtful; see the notes after them.", "structure": {"cell": {"a": 3.055, "c": 9.435}, "sites": [["Sc", "1a", 0, 0, 0], ["Ta", "2g", 0, 0, 0.3338], ["Fe", "1d", 0.5, 0.5, 0.5], ["Fe", "2h", 0.5, 0.5, 0.1868]], "relaxed_in": "r²SCAN", "starting_structure": "a calculated one from the Alexandria database"}, "values": {"sites": {"Sc": {"Vzz_1e21_V_per_m2": -2.38, "asymmetry": 0.28, "Vzz_axis": "along c", "isotope": "45Sc", "quadrupole_coupling_size_MHz": 12.7, "highest_NQR_line_MHz": 2.7}, "Ta": {"Vzz_1e21_V_per_m2": -5.71, "asymmetry": 0.16, "isotope": "181Ta", "quadrupole_coupling_size_MHz": 438, "highest_NQR_line_MHz": 93.6}, "Fe1": {"Vzz_1e21_V_per_m2": -1.69, "asymmetry": 0.12}, "Fe2": {"Vzz_1e21_V_per_m2": 1.14, "asymmetry": 0.92}}}, "ground_state": {"method": "r²SCAN", "program": "dft", "energy_above_hull_meV_per_atom": 75, "magnetic_order": "antiferromagnetic"}, "notes_on_the_results": {"notes": ["At Ta, Fe1 and Fe2, a coarser mesh of k-points may change the gradient by up to a quarter, or by 0.04 × 10²¹ V/m² where it is small.", "Where the asymmetry is near 1, Vzz's sign and axis say little.", "The remaining notes are on the crystal's structure and ground state.", "In its magnetic order, a distortion strains the crystal by up to 1.0%, which is averaged out in the structure that is given."]}, "run_times": {"this_property": ["r²SCAN single point with electric field gradients, 2 runs (12 atoms, spin-polarised): 62 s (520 k-points) and 1.7 min (1,050 k-points) on 16 vCPUs (AMD EPYC)."]}}